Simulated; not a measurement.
{"title": "Diffusion of Mg through WSi₂, by Si vacancies", "series": ["Guests in WSi₂, on the Si site", "Mg in silicides, on a non-metal's site"], "method": "Plane-wave PAW DFT in our DFT code, in a neutral periodic cell of the ideal crystal, of fixed size, at 0 K, with no zero-point energy or spin–orbit coupling. The learned potential PET-OMat-S 1.0 proposed starting structures, and gives none of the values. r²SCAN relaxed them with quicker settings: a 2×2×2 k-mesh, a smearing of 0.2 eV, coarser grids, larger cores for a host's late metals, and plane waves that fade out around 390 eV. r²SCAN's energies are single points at those structures, on a 5×5×5 mesh (interpolated from a coarser one) with that cutoff at 390 eV and a search for lower electronic and magnetic states, and are extrapolated from a smearing of 0.1 eV to none. PBEsol, RPBE and optB86b-vdW gave single points on the coarse mesh, with spin only where r²SCAN has moments and with those structures stretched to each one's own lattice, and take r²SCAN's correction for the mesh.", "search": "The potential found 15 forms and tried 39 paths between them. r²SCAN then made 10 relaxations, screened the saddles that could matter by single points, and made 4 climbing-image elastic bands, from bent starts. No saddle's vibrations were calculated. The search allows one vacancy, within 4.7 Å of the guest, and at most one host atom on a wrong site, so it leaves out clusters of vacancies. This is diffusion through the perfect lattice, while in a real film grain boundaries are often much faster.", "definitions": "The migration barrier is the highest saddle of the lowest path found on which the guest can travel without end, over the defect's lowest form. The pair has to travel as a whole, so the vacancy must also get round the guest, or leave it and come back. A binding energy is positive where the two attract. The activation energies are the highest saddle over the lone guest on its site, with and without the cost of making the vacancy, and hold at low temperature while few guests are paired. But where a vacancy costs less than the binding energy, most guests on these sites are paired in equilibrium, so the one with equilibrium vacancies counts from the pair, and equals the migration barrier. Clusters aren't allowed for. A guest that prefers another sort of site has to pay that difference too. A removed host atom goes to a reservoir at either of two limits. Each is where the host meets that pure element (body-centred cubic W; diamond-cubic Si) or, if that comes first, where the other element's vacancies cost nothing. Each method has its own limits, which are named as in r²SCAN. These are outer bounds, which ignore antisites, the host's other compounds and any that the guest would form. A relaxation volume is by how much the defect would swell the crystal at a fixed shape (which the bulk modulus also assumes), and directions are on the conventional cell's three axes.", "known_errors": "Against measurements, the main method's activation energies with equilibrium vacancies, taken at a pure element's chemical potential or midway between the two and not at these records' narrower limits, were 51% off on average (2.25 eV, and at worst 101% too high, for Mo in MoSi₂) for 10 cases in TiC, ZrC, NbC, NiAl, MoSi₂, TiSi₂, CoSi₂ and TiN, and 9 were too high. That misses our mark for the values. The other functionals erred alike. The cell's size and the search's limits explain a part. The rest, which wasn't tested, is probably that real samples are off stoichiometry, and diffuse by clusters of defects or along boundaries. So diffusion in a real film may be many decades faster. The barrier wasn't checked apart from the other terms. In tests, a final mesh 1.6 times as dense moved 9 barriers by 0.01 eV on average (0.4% of their size, and 0.03 eV at most), and 21 vacancies' formation energies by 0.03 eV on average (1.4% of their size, and 0.13 eV at most). Cells of twice the size moved 14 barriers by 0.09 eV on average (3.0% of their size, and 0.39 eV at most), and 12 vacancies' formation energies by 0.07 eV on average (2.3% of their size, and 0.29 eV at most). VASP in our DFT code's place moved 7 barriers by 0.01 eV on average (0.3% of their size, and 0.02 eV at most), and 4 vacancies' formation energies by 0.01 eV on average (0.3% of their size, and 0.02 eV at most). The search can miss a lower path or form. Of 53 routes that a test searched again, twice as hard and with other potentials, 4 ended with a saddle or a resting form over 0.1 eV lower, and 2 with one that much higher, by up to 23% of the barrier. Binding energies are less sure in proportion. The denser mesh moved 7 of them by 0.03 eV on average (9% of their size, and 0.06 eV at most), and the larger cells moved 10 by 0.04 eV (10%, and 0.14 eV at most).", "doubts": ["Some of these results are doubtful; see the notes after them."], "host": {"name": "WSi₂", "structure": "tetragonal MoSi₂ type", "space_group": "I4/mmm (139)", "r²SCAN lattice constants, Å": [3.212, 3.212, 7.804], "r²SCAN bulk modulus, GPa": 234, "supercell": "192 sites, at least 15.03 Å from their images", "formation energy, eV per atom": {"r²SCAN": -0.31, "PBEsol": -0.45, "RPBE": -0.3, "optB86b-vdW": -0.31}, "r²SCAN mean Bader charges, e": {"W": 0.09, "Si": -0.04}, "r²SCAN chemical potentials, in eV from the pure elements'": {"W-rich": {"W": 0.0, "Si": -0.47}, "Si-rich": {"W": -0.94, "Si": 0.0}}}, "values": {"migration barrier, eV": {"r²SCAN": 0.77, "PBEsol": 0.77, "RPBE": 0.72, "optB86b-vdW": 0.69}, "vacancy's formation energy, eV": {"against pure Si": {"PBEsol": 2.3, "RPBE": 1.8, "optB86b-vdW": 1.94}, "W-rich": {"PBEsol": 1.63, "RPBE": 1.35, "optB86b-vdW": 1.48}, "Si-rich": {"PBEsol": 2.3, "RPBE": 1.8, "optB86b-vdW": 1.94}}, "activation energy with equilibrium vacancies, eV": {"W-rich": {"r²SCAN": 2.56, "PBEsol": 2.51, "RPBE": 2.18, "optB86b-vdW": 2.3}, "Si-rich": {"r²SCAN": 3.03, "PBEsol": 3.18, "RPBE": 2.63, "optB86b-vdW": 2.76}}, "binding energy of the lowest pair, eV": {"r²SCAN": -0.23, "PBEsol": -0.1, "RPBE": -0.1, "optB86b-vdW": -0.13}, "activation energy at a fixed concentration of vacancies, eV": {"r²SCAN": 1.0, "PBEsol": 0.88, "RPBE": 0.83, "optB86b-vdW": 0.82}, "r²SCAN binding energy of a pair 4.54 Å apart, partly with the quicker settings, eV": -0.41, "the path's highest hop that moves the guest": {"in which": "the guest moves 2.04 Å", "its top over the lowest pair, eV": {"r²SCAN": 0.42, "PBEsol": 0.4, "RPBE": 0.38, "optB86b-vdW": 0.39}}, "directions": "That barrier is for travel within the (0 0 1) plane or any equivalent. A vacancy that goes further than 4.7 Å from the guest wasn't tried, and might open more directions at that barrier.", "migration barrier in all three dimensions (an upper bound), eV": {"r²SCAN": 2.18, "PBEsol": 2.03, "RPBE": 1.99, "optB86b-vdW": 1.98}}, "rates": {"about": "Each is log₁₀ of a rate in s⁻¹, as ν exp(−E/kT) with that functional's energy. ν is 5.2 THz, the frequency in a sine-shaped well of the limiting hop's r²SCAN height, length and mass. That leaves out the entropy and the number of equivalent hops, which can add two or more decades, and an error of 0.1 eV is 0.75 decades at 400 °C.", "one pair's passages over the highest saddle": {"100 °C": {"r²SCAN": 2.3, "PBEsol": 2.3, "RPBE": 2.9, "optB86b-vdW": 3.4}, "400 °C": {"r²SCAN": 6.9, "PBEsol": 6.9, "RPBE": 7.3, "optB86b-vdW": 7.5}, "800 °C": {"r²SCAN": 9.1, "PBEsol": 9.1, "RPBE": 9.3, "optB86b-vdW": 9.5}}}, "the lowest form, in r²SCAN": {"form": "The guest is on a site of Si, 0.3 Å from its centre. Empty site: Si (2.3 Å from the guest).", "guest's nearest atoms' distances, Å": {"Si": [2.56, 2.56, 2.67, 2.76, 2.87, 2.87], "W": [2.62, 2.65, 2.77, 2.77, 2.96]}, "guest's Bader charge, e": 1.58, "guest's Bader volume, Å³": 4.9, "guest's moment, μB": 0.0, "relaxation volume, Å³": 3.0, "atoms around the guest (x y z from it, Å)": "Si -1.75 -1.40 -1.23; Si 1.40 1.75 -1.23; W 1.48 -1.49 1.57; W -0.26 0.26 -2.63; Si -0.18 0.18 2.66; Si -1.76 1.76 -1.20; W -1.84 -1.46 1.46; W 1.46 1.84 1.46; Si 2.87 0.06 0.08; Si -0.07 -2.87 0.08; W -1.83 1.83 1.44; Si -0.18 3.34 0.12; Si -3.34 0.18 0.12"}, "the highest saddle, in r²SCAN": {"on a hop in which": "an atom of Si moves 2.24 Å", "that atom's nearest atoms' distances, Å": {"W": [2.37, 2.41], "Si": [2.56, 2.62, 2.62], "Mg": [2.58]}, "guest's nearest atoms' distances, Å": {"Si": [2.57, 2.58, 2.59, 2.62, 2.63, 3.07, 3.15, 3.2], "W": [2.68, 2.7, 2.73, 2.73, 2.74]}, "guest's Bader charge, e": 1.58, "guest's Bader volume, Å³": 4.6, "guest's moment, μB": 0.0, "relaxation volume, Å³": 4.5}, "path": {"about": "Energies here are r²SCAN's with the quicker settings, over form A, which is the lowest with the final ones. These hops can be repeated without end, and each round advances the guest by 1.61 Å along [1 0 0] on average.", "forms": {"A": {"energy, eV": 0.0, "form": "The guest is on a site of Si, 0.3 Å from its centre. Empty site: Si (2.3 Å from the guest)."}, "B": {"energy, eV": 0.44, "form": "The guest is on a site of Si, 0.03 Å from its centre. Empty site: Si (3.2 Å from the guest)."}}, "hops": [{"from": "A", "to": "B", "in which": "an atom of Si moves 2.24 Å", "top, eV": 0.78}, {"from": "B", "to": "A", "in which": "an atom of Si moves 2.24 Å", "top, eV": 0.78}, {"from": "A", "to": "A", "in which": "the guest moves 2.04 Å", "top, eV": 0.42}]}, "notes_on_the_results": {"doubts": ["In r²SCAN the guest and a vacancy on the Si sites still repel by 0.41 eV when 4.54 Å apart. If that comes from the cell's size, that site's solution, binding and activation energies are off by up to as much."]}, "run_times": ["r²SCAN relaxation of the perfect supercell, in our DFT code (192 atoms): 130 s on 16 vCPUs (AMD EPYC).", "r²SCAN single points at the full cutoff, on the fine mesh with a search for lower electronic states, and on the coarse mesh, in our DFT code, 7 runs (191 to 192 atoms): 697 to 1,604 s each on 32 vCPUs (AMD EPYC, AMD EPYC 9755, Intel Xeon).", "single points in PBEsol, RPBE, optB86b-vdW, in our DFT code, 4 runs (191 to 192 atoms): 189 to 3,459 s each on 8 vCPUs (AMD EPYC, Intel Xeon).", "relaxations of a reference crystal or molecule in each functional, in our DFT code, 8 runs (1 to 8 atoms): 4 to 53 s each on 8 vCPUs (AMD EPYC).", "a search for forms and paths with the learned potential PET-OMat-S 1.0, which only proposes structures (191 atoms): 365 s on 8 vCPUs (Intel Xeon).", "a stretch of the search for the lowest path, which is many r²SCAN relaxations and elastic bands, in our DFT code, 2 runs (191 atoms): 4 to 3,086 s each on 16 vCPUs (AMD EPYC, Intel Xeon).", "a search for single sites' forms with the learned potential PET-OMat-S 1.0, which only proposes structures, 2 runs (191 to 192 atoms): 55 to 248 s each on 4 vCPUs (AMD EPYC, Intel Xeon).", "r²SCAN relaxations of one site, in our DFT code, 2 runs (191 to 192 atoms): 141 to 212 s each on 8 vCPUs (AMD EPYC, Intel Xeon)."]}